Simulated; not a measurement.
{"formula": "Li2MnSiO4", "space_group": "Pnma", "property": "electronic permittivity and Born charges", "method": {"name": "HSE06 perturbation theory, with the ions held, on the structure from r²SCAN+U (U = 1.7 eV on Mn), in its magnetic order and averaged over that order's domains", "program": "dft", "known_error": "In our tests of HSE06 on 15 magnetic insulators, beside four in which it gave no value or didn't finish, the electronic permittivity was typically 6% from the measured one, and no crystal's mean error was much over 10%, except in two compounds of Eu, whose values were 20 and 51% too high."}, "notes": ["The indices and the reflectance, at normal incidence, hold well below the gap and above the vibrations, and the polarisability is by Clausius and Mossotti's relation. A single permittivity is a mean over directions, and the single index and the reflectance follow from the mean electronic permittivity. The principal indices are listed lowest first, and the birefringence is their spread.", "Tensors have x along a and y in the plane of a and b, and a Born tensor is that of the atom at its site's listed position, with a row for each direction of the field. An element's sites are numbered in the structure's order.", "The structure's stability wasn't tested in HSE06.", "The remaining notes are on the crystal's structure and ground state.", "In our tests on oxides of divalent Mn or Ni, the gap in r²SCAN with a U was mostly too narrow, by up to 1.8 eV.", "r²SCAN+U can choose the wrong magnetic order, or give one to a crystal that really has none."], "structure": {"cell": {"a": 10.697, "b": 6.31, "c": 5.009}, "sites": [["Li", "8d", 0.0874, 0.001, 0.1797], ["Mn", "4c", 0.1644, 0.25, 0.6795], ["Si", "4c", 0.3391, 0.25, 0.172], ["O", "4c", 0.1916, 0.25, 0.2674], ["O", "4c", 0.343, 0.25, 0.8453], ["O", "8d", 0.0912, 0.538, 0.7865]], "relaxed_in": "r²SCAN+U (U = 1.7 eV on Mn)", "starting_structure": "a calculated one from the Materials Project"}, "values": {"electronic_permittivity": 2.82, "refractive_index": 1.68, "principal_refractive_indices": [1.649, 1.693, 1.694], "birefringence": 0.045, "reflectance_below_the_gap": 0.064, "electronic_polarisability_Å3_per_formula_unit": 7.61, "electronic_permittivity_tensor": [[2.72, 0, 0], [0, 2.87, 0], [0, 0, 2.86]], "born_charges_e": [{"site": "Li", "mean": 1.04, "tensor": [[1.12, -0.01, 0.01], [-0.02, 0.96, 0.01], [0.03, -0.01, 1.06]]}, {"site": "Mn", "mean": 2.1, "tensor": [[1.78, 0, 0.02], [0, 2.33, 0], [0.19, 0, 2.19]]}, {"site": "Si", "mean": 2.94, "tensor": [[2.6, 0, 0.1], [0, 3.26, 0], [-0.28, 0, 2.97]]}, {"site": "O1", "mean": -1.77, "tensor": [[-1.86, 0, 0.27], [0, -1.42, 0], [0.38, 0, -2.04]]}, {"site": "O2", "mean": -1.77, "tensor": [[-1.64, 0, -0.19], [0, -1.41, 0], [-0.14, 0, -2.27]]}, {"site": "O3", "mean": -1.79, "tensor": [[-1.56, -0.15, 0.18], [-0.15, -2.34, 0.13], [0.08, 0.13, -1.48]]}]}, "ground_state": {"method": "r²SCAN+U", "program": "dft", "energy_above_hull_meV_per_atom": 0, "magnetic_order": "antiferromagnetic"}, "run_times": {"this_property": ["HSE06 single point (64 atoms, 4 k-points, spin-polarised): 25 s on 16 vCPUs (AMD EPYC).", "HSE06 DFPT permittivity and Born charges with their ground state (64 atoms, 4 k-points, further k-points of its own for the field's response, spin-polarised): 3.7 min on 32 vCPUs (AMD EPYC).", "Together these used 2.1 vCPU-hours."]}}